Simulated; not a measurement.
{"formula": "MoP", "space_group": "Pnma", "property": "relaxed structure and formation energy", "method": {"name": "r²SCAN", "program": "dft", "known_error": "On compounds other than oxides and halides in our tests, it missed measured formation enthalpies by 0.06 eV per atom and volumes by 1.6% on average. Its competing phases and elements may have used any of our builds. Put on one zero, their energies agreed within 0.13 meV per atom in nine of ten, but about one magnetic run in fifty ended in another state."}, "notes": ["A learned potential took the relaxation's first steps, and DFT finished it. No distortion of lower symmetry was looked for, except any that an order of spins or orbitals brings, so the crystal may be unstable against one.", "The hull is built from a list of measured and predicted phases of these elements, in the same method. Most of those were relaxed by a learned potential and then loosely by DFT, which in a few left the potential's cell as it was.", "In our tests the cohesive energies of 22 transition metals missed by 0.4 eV per atom on average, and a compound carries its elements' errors in proportion.", "The states at the Fermi level are averaged over about 0.1 eV.", "The formation energy is relative to bcc Mo and black P (measured enthalpies usually start from red P or else from white P, which lies higher)."], "structure": {"cell": {"a": 5.721, "b": 3.251, "c": 6.246}, "sites": [["Mo", "4c", 0.0126, 0.25, 0.1888], ["P", "4c", 0.1862, 0.25, 0.5664]], "relaxed_in": "r²SCAN", "before_relaxation": {"source": "a calculated one from the Alexandria database", "space_group": "Pnma", "cell": {"a": 5.719, "b": 3.245, "c": 6.305}, "sites": [["Mo", "4c", 0.0121, 0.25, 0.1902], ["P", "4c", 0.1833, 0.25, 0.5641]]}}, "values": {"formation_energy_eV_per_atom": -0.61, "energy_above_hull_meV_per_atom": 99, "cohesive_energy_eV_per_atom": 5.12, "band_gap_eV": 0.0, "states_at_fermi_level_per_eV_per_atom": 0.47, "unenhanced_sommerfeld_coefficient_mJ_per_K2_per_mol_of_atoms": 1.11, "density_g_per_cm3": 7.26, "volume_Å3_per_atom": 14.52, "magnetic_order": "none", "dimensions_of_bonding": 3, "is_polar": false, "nearest_neighbours_Å": {"Mo–P": 2.46}, "neighbours": {"Mo": "6 P at 2.46 to 2.56 Å and 6 Mo (2 at 2.87, 2 at 2.96 and 2 at 3.25 Å) [MoP₆ octahedron, angles 67 to 109°]", "P": "6 Mo at 2.46 to 2.56 Å and 2 P at 2.81 Å"}, "lowest_mixture_of_other_formulas": [{"formula": "Mo4P3", "space_group": "Pnma", "share_of_atoms": 0.583, "formation_energy_eV_per_atom": -0.586, "structure_is_from": "the Materials Project"}, {"formula": "Mo2P3", "space_group": "P-6m2", "share_of_atoms": 0.417, "formation_energy_eV_per_atom": -0.609, "structure_is_from": "OQMD"}], "energy_above_that_mixture_meV_per_atom": -15}, "measured": ["Measured on MoP (P-6m2): Sommerfeld coefficient 1.19 mJ/(K² mol of atoms) (from the heat capacity, on a single crystal).", "Measured on MoP (P-6m2): band gap 0 eV (a metal, no gap).", "Measured on MoP (P-6m2): density 7.271 g/cm³ (X-ray).", "Measured on MoP (hexagonal, P-6m2): density 7.34 g/cm³ (298 K).", "Measured on MoP (P-6m2): volume 14.35 Å³/atom (diffraction)."], "notes_on_the_results": {"notes": ["Through its 6 P, Mo shares faces with 2 Mo, edges with 6 Mo, and corners with 12 Mo (Mo–P–Mo 123 to 138°).", "The crystal lies 99 meV per atom above another structure of this formula, a measured one (COD 1539074) in space group P-6m2. That structure has a formation energy of −0.709 eV per atom and 14.4 Å³ per atom, and is listed with 2 atoms in its primitive cell. On its own mesh of k-points, that structure's gap is zero in r²SCAN.", "The relaxed crystal is itself among the listed phases, one built by analogy with a form of WP.", "No lower state came from starting with parallel or opposed spins."]}, "run_times": {"relaxation_and_ground_state": ["The learned potential PET-MAD, first guess at the structure, which DFT may not use (8 atoms): 12 s on 4 vCPUs (AMD EPYC).", "r²SCAN single point, 11 runs (8 atoms): from 7 s (270 k-points, light settings) to 16 s (270 k-points, spin-polarised, light settings) on 4 vCPUs (AMD EPYC), summing to 2.2 min.", "r²SCAN single point, 2 runs (16 atoms, spin-polarised, light settings): 9 s (150 k-points) and 12 s (160 k-points) on 16 vCPUs (AMD EPYC).", "r²SCAN relaxation, 2 runs (8 atoms): 8 s (320 k-points, 7 steps) and 15 s (792 k-points, 6 steps) on 16 vCPUs (AMD EPYC).", "r²SCAN single point with band energies (8 atoms, 400 k-points, bands at 325 k-points): 11 s on 16 vCPUs (AMD EPYC).", "Together these used 24 vCPU-minutes."]}}